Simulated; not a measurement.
{"material": "amorphous Hf₀.₉Tb₀.₁O₁.₉₅ on monolayer WSe₂", "family": "amorphous insulators on monolayer channels", "design": {"channel": "WSe2", "host": "Hf", "guest": "Tb", "share": 0.1, "nitrogen": 0}, "what": "one periodic stack of amorphous Hf₀.₉Tb₀.₁O₁.₉₅ and monolayer WSe₂, with two interfaces", "formula": "Hf36Tb4W12H8O82Se24", "method": "A stack is periodic, with one perfect trigonal prismatic sheet of 12 formula units between the two faces of a film of the insulator. The film was melted and quenched alone by the learned potential PET-MAD, with every mass set to 25 u, and four hydrogens on each face, which extra anions balance (two H₂O in an oxide). Restraints kept it within 21 Å, the anions apart, and each hydrogen on an anion near its face. That potential, with D3's dispersion, laid the sheet on the film and set the stack's height. Then r²SCAN+rVV10 relaxed its atoms for up to about eight steps at Γ, and r²SCAN at one other k-point lined up the sheet and the film's middle by the potentials at their atoms. The insulator's edges are medians over 6 cells of the glass alone, which PET-MAD quenched and r²SCAN relaxed. They are from PBE0 with 1/ε∞ of exact exchange, in one snapshot of PET-MAD's zero-point and 300 K vibrations. The sheet is cut from the 2H crystal, as r²SCAN+rVV10 relaxes that. Its edges are the free sheet's in HSE06, each moved as spin–orbit coupling moves r²SCAN's. The code is our DFT code, but for the crystal, the spin–orbit shifts and the glass's ε∞, which are VASP's.", "check_against_measurements": {"summary": "This method failed its check, against 20 barriers for holes by photoemission on MoS₂ and WS₂ of one or more layers. A change of insulator was 1.31 eV off (root mean square), where 0.5 was allowed and predicting no change gives 1.28. The values were 1.0 eV off, and the worst, one each of TiO₂ and ZnO, 2.5 eV. Three changes of channel on silica were 0.95 eV off, against 0.57. Six conduction edges by internal photoemission were from 0.4 eV too low to 1.4 eV too high. These figures are from before hydrogen was tethered to the anions in the melt. The channel's gap, which the barrier for electrons subtracts, is unchecked, as are the density, the permittivity and the bonds.", "properties": {}}, "known_limit": "Where our DFT code holds a lanthanide's 4f shell in the core, it uses pslibrary's PAW files with an added f projector. That projector was set by agreement with VASP, so a repeat in VASP isn't wholly independent.", "caveats": ["The barriers rest on the dipoles of the film's faces, which the potential and the assumed amount of hydrogen set, and the standard errors leave that out. The potential feels no long-range field, and nothing keeps a film unpolarised. So a stack's barriers are for the film's middle, between faces whose own can differ by 2 eV. An insulator that is grown on a sheet may meet it quite differently, and its screening of the sheet's gap isn't included.", "A stack has a gap if r²SCAN gives it over 0.3 eV at its one k-point. The others are averaged in, and the mean is unsound if they are the majority.", "The learned potential treated Tb as Y. DFT has Tb with its 4f shell in the core, so the edges leave out any 4f levels.", "By our own rule, a cell is partly crystallised if its cations' strongest Bragg peak is over half a perfect crystal's. Glassy ones have 0.15 to 0.4 of it, and some lie between.", "The hybrid's gaps of these glasses can miss those of real films by about 2 eV either way. Silica's is 9.9 eV against a measured 8.9 (Afanas'ev and Stesmans, 2000).", "The quick quench leaves defects in some films, such as molecules of water, or silicon with under four anions."], "this_stack": {"electron_barrier_ev": 0.918, "hole_barrier_ev": 3.309, "r2scan_gap_at_one_k_point_ev": 2.258}, "mean_of_all_stacks": {"electron_barrier_ev": 1.515, "hole_barrier_ev": 2.712, "percent_with_a_gap": 100.0}, "partly_crystallised": false, "strongest_bragg_peak_of_the_cations": 0.376, "closest_pair_across_without_hydrogen": {"atoms": "Se–O", "angstrom": 3.02}, "hydrogens_on_no_anion": 0, "oxygens_with_two_or_more_hydrogens": 0, "quench_ps": 14.1, "structure_from_learned_potential": {"lattice_angstrom": [[11.424, 0.0, 0.0], [-5.712, 9.894, 0.0], [0.0, 0.0, 22.363]], "sites_fractional": [["W", 0.1784, 0.6505, 0.0594], ["Se", 0.8444, 0.3174, 0.9855], ["Se", 0.8459, 0.317, 0.1339], ["W", 0.3455, 0.9841, 0.0612], ["Se", 0.0107, 0.6505, 0.9857], ["Se", 0.0123, 0.6511, 0.1339], ["W", 0.1797, 0.1509, 0.0612], ["Se", 0.845, 0.8173, 0.9867], ["Se", 0.8454, 0.8179, 0.1348], ["W", 0.3465, 0.4844, 0.0596], ["Se", 0.0131, 0.15, 0.9866], ["Se", 0.0117, 0.1516, 0.1347], ["W", 0.5114, 0.8174, 0.0604], ["Se", 0.1796, 0.4839, 0.9851], ["Se", 0.1784, 0.4827, 0.1324], ["W", 0.5127, 0.3171, 0.0618], ["Se", 0.1796, 0.9848, 0.9866], ["Se", 0.1778, 0.9835, 0.1355], ["W", 0.6781, 0.6515, 0.0608], ["Se", 0.3476, 0.3165, 0.9874], ["Se", 0.3457, 0.3186, 0.1353], ["W", 0.8449, 0.984, 0.0607], ["Se", 0.5131, 0.6519, 0.9857], ["Se", 0.5109, 0.6508, 0.1346], ["W", 0.6777, 0.1505, 0.0605], ["Se", 0.3455, 0.8182, 0.9858], ["Se", 0.3435, 0.8154, 0.135], ["W", 0.845, 0.484, 0.0602], ["Se", 0.5111, 0.1508, 0.9866], ["Se", 0.5123, 0.1501, 0.136], ["W", 0.0121, 0.8179, 0.0604], ["Se", 0.6777, 0.4841, 0.9865], ["Se", 0.6802, 0.4858, 0.1352], ["W", 0.0119, 0.3171, 0.0593], ["Se", 0.6784, 0.9844, 0.9864], ["Se", 0.678, 0.9838, 0.1349], ["O", 0.1503, 0.6144, 0.4832], ["O", 0.295, 0.7894, 0.391], ["Hf", 0.8004, 0.7018, 0.4548], ["O", 0.1363, 0.4923, 0.3859], ["O", 0.3625, 0.6417, 0.333], ["O", 0.2226, 0.2929, 0.3753], ["O", 0.9873, 0.1133, 0.8448], ["Tb", 0.7561, 0.9226, 0.6763], ["O", 0.0736, 0.9757, 0.7423], ["Hf", 0.1065, 0.6126, 0.6829], ["O", 0.6697, 0.4737, 0.7293], ["O", 0.8776, 0.1056, 0.7288], ["Hf", 0.022, 0.2497, 0.6663], ["O", 0.6578, 0.2965, 0.6041], ["O", 0.746, 0.3347, 0.4711], ["Hf", 0.3218, 0.6386, 0.4362], ["Hf", 0.204, 0.4995, 0.5632], ["O", 0.9292, 0.2354, 0.4359], ["O", 0.9683, 0.8013, 0.5069], ["O", 0.1001, 0.7917, 0.6475], ["O", 0.1648, 0.7107, 0.8588], ["O", 0.8641, 0.38, 0.3655], ["O", 0.7835, 0.8036, 0.7534], ["Hf", 0.786, 0.3522, 0.6795], ["Hf", 0.9403, 0.9368, 0.8102], ["O", 0.7372, 0.1641, 0.8361], ["O", 0.502, 0.2971, 0.4397], ["Tb", 0.0667, 0.0803, 0.4131], ["O", 0.2349, 0.683, 0.6051], ["O", 0.9319, 0.8568, 0.3966], ["O", 0.4994, 0.0772, 0.4087], ["O", 0.0054, 0.8483, 0.8623], ["Hf", 0.4364, 0.758, 0.6503], ["O", 0.3884, 0.2959, 0.6553], ["Hf", 0.3546, 0.083, 0.4576], ["O", 0.9092, 0.3869, 0.75], ["O", 0.529, 0.7084, 0.7174], ["O", 0.2444, 0.1795, 0.4843], ["Hf", 0.5898, 0.7354, 0.8064], ["O", 0.2556, 0.9025, 0.4982], ["O", 0.4455, 0.4015, 0.5362], ["O", 0.5454, 0.2429, 0.8308], ["O", 0.6685, 0.7177, 0.2627], ["O", 0.3908, 0.4598, 0.2788], ["O", 0.6962, 0.0721, 0.5348], ["Hf", 0.8527, 0.5639, 0.3279], ["Hf", 0.2459, 0.728, 0.3058], ["O", 0.4114, 0.4452, 0.769], ["Hf", 0.5658, 0.6112, 0.5588], ["O", 0.9987, 0.3831, 0.5321], ["O", 0.6861, 0.1256, 0.3388], ["O", 0.0426, 0.7026, 0.7515], ["Tb", 0.8481, 0.6788, 0.69], ["O", 0.9068, 0.7527, 0.2767], ["O", 0.2417, 0.436, 0.4833], ["O", 0.3911, 0.5511, 0.6252], ["Hf", 0.9735, 0.9387, 0.5643], ["O", 0.4109, 0.8973, 0.2865], ["Hf", 0.6547, 0.2738, 0.3877], ["O", 0.9093, 0.5387, 0.6522], ["O", 0.1654, 0.0195, 0.5872], ["Hf", 0.8164, 0.845, 0.3219], ["Hf", 0.4841, 0.4787, 0.6876], ["O", 0.5254, 0.8985, 0.808], ["Hf", 0.3556, 0.3709, 0.4452], ["O", 0.2076, 0.0043, 0.3983], ["O", 0.6062, 0.7967, 0.5999], ["O", 0.4443, 0.9058, 0.5772], ["O", 0.3487, 0.0126, 0.6555], ["O", 0.6071, 0.1827, 0.7117], ["O", 0.6442, 0.5804, 0.6318], ["O", 0.1785, 0.5711, 0.765], ["Hf", 0.2531, 0.4437, 0.8075], ["Hf", 0.886, 0.2071, 0.3474], ["O", 0.6936, 0.5494, 0.5145], ["O", 0.5002, 0.8366, 0.4403], ["O", 0.6896, 0.7737, 0.4986], ["O", 0.3897, 0.6418, 0.8353], ["O", 0.6194, 0.5974, 0.844], ["O", 0.9162, 0.0478, 0.3372], ["O", 0.0267, 0.2973, 0.2869], ["Hf", 0.9766, 0.4463, 0.4475], ["O", 0.9215, 0.0759, 0.6089], ["O", 0.4078, 0.6628, 0.5244], ["O", 0.7165, 0.6512, 0.3681], ["O", 0.8616, 0.828, 0.6297], ["O", 0.6373, 0.8437, 0.3472], ["Hf", 0.0097, 0.5483, 0.8205], ["Hf", 0.895, 0.1777, 0.5346], ["O", 0.1658, 0.5536, 0.2567], ["Tb", 0.1071, 0.7871, 0.4258], ["Hf", 0.6396, 0.4441, 0.8176], ["O", 0.1082, 0.4505, 0.6481], ["O", 0.4393, 0.1532, 0.547], ["O", 0.1144, 0.3058, 0.7483], ["Hf", 0.5774, 0.8729, 0.5201], ["O", 0.7477, 0.8845, 0.8549], ["O", 0.8544, 0.2488, 0.6334], ["O", 0.6605, 0.405, 0.3309], ["Hf", 0.2932, 0.2241, 0.5798], ["Hf", 0.5441, 0.089, 0.7906], ["O", 0.0695, 0.7058, 0.3294], ["O", 0.4597, 0.5598, 0.4142], ["O", 0.0439, 0.401, 0.8507], ["Hf", 0.1954, 0.9102, 0.7228], ["Hf", 0.6123, 0.3487, 0.5251], ["O", 0.823, 0.501, 0.8436], ["Hf", 0.5216, 0.9341, 0.3597], ["Hf", 0.2486, 0.8764, 0.5851], ["Hf", 0.541, 0.09, 0.6265], ["O", 0.2419, 0.3275, 0.8733], ["Hf", 0.2033, 0.4252, 0.3174], ["Hf", 0.3185, 0.7634, 0.8032], ["O", 0.903, 0.5923, 0.4236], ["O", 0.9517, 0.05, 0.498], ["O", 0.5794, 0.9583, 0.6722], ["Hf", 0.539, 0.6316, 0.326], ["Hf", 0.9354, 0.2302, 0.802], ["O", 0.901, 0.4981, 0.2539], ["O", 0.3362, 0.9635, 0.7886], ["O", 0.1587, 0.2896, 0.5917], ["O", 0.3051, 0.7806, 0.7093], ["H", 0.0028, 0.7866, 0.282], ["H", 0.4076, 0.4007, 0.2539], ["H", 0.0681, 0.5156, 0.2493], ["H", 0.835, 0.4132, 0.2369], ["H", 0.7391, 0.9508, 0.8781], ["H", 0.7405, 0.2298, 0.8645], ["H", 0.0687, 0.8153, 0.8647], ["H", 0.1601, 0.2406, 0.8772]]}, "structure_after_r2scan": {"lattice_angstrom": [[11.424, 0.0, 0.0], [-5.712, 9.894, 0.0], [0.0, 0.0, 22.363]], "sites_fractional": [["W", 0.1823, 0.6154, 0.0603], ["Se", 0.8479, 0.2818, 0.9867], ["Se", 0.8499, 0.2834, 0.1359], ["W", 0.3494, 0.9489, 0.0619], ["Se", 0.0144, 0.6148, 0.9856], ["Se", 0.0169, 0.6178, 0.1342], ["W", 0.1829, 0.1156, 0.0618], ["Se", 0.8472, 0.7822, 0.9858], ["Se", 0.8488, 0.7819, 0.1356], ["W", 0.3496, 0.4489, 0.0604], ["Se", 0.0164, 0.1149, 0.9871], ["Se", 0.0156, 0.1158, 0.1362], ["W", 0.5148, 0.7815, 0.0618], ["Se", 0.1827, 0.449, 0.986], ["Se", 0.183, 0.4481, 0.1347], ["W", 0.5157, 0.2814, 0.0619], ["Se", 0.1841, 0.9502, 0.9867], ["Se", 0.181, 0.9475, 0.1361], ["W", 0.6816, 0.6163, 0.061], ["Se", 0.3504, 0.2812, 0.987], ["Se", 0.3494, 0.2832, 0.1363], ["W", 0.849, 0.9485, 0.0615], ["Se", 0.5154, 0.6165, 0.9859], ["Se", 0.5148, 0.6146, 0.1359], ["W", 0.6817, 0.1161, 0.0622], ["Se", 0.35, 0.7832, 0.9865], ["Se", 0.3471, 0.7803, 0.1362], ["W", 0.8486, 0.4495, 0.0609], ["Se", 0.5156, 0.1152, 0.9869], ["Se", 0.5153, 0.1152, 0.1372], ["W", 0.0148, 0.7828, 0.0601], ["Se", 0.6805, 0.4484, 0.9865], ["Se", 0.6824, 0.4501, 0.1359], ["W", 0.0158, 0.2821, 0.0609], ["Se", 0.6815, 0.9499, 0.988], ["Se", 0.6822, 0.9485, 0.1366], ["O", 0.1469, 0.6277, 0.4811], ["O", 0.2926, 0.7993, 0.3886], ["Hf", 0.7982, 0.712, 0.4543], ["O", 0.1337, 0.4995, 0.3862], ["O", 0.3563, 0.6488, 0.3321], ["O", 0.2199, 0.3028, 0.3759], ["O", 0.9897, 0.1213, 0.8437], ["Tb", 0.7548, 0.9322, 0.6764], ["O", 0.0708, 0.9809, 0.7406], ["Hf", 0.1045, 0.619, 0.6831], ["O", 0.6757, 0.4803, 0.7279], ["O", 0.8769, 0.1186, 0.7288], ["Hf", 0.0216, 0.2608, 0.667], ["O", 0.6578, 0.3083, 0.6039], ["O", 0.7422, 0.3432, 0.4713], ["Hf", 0.3187, 0.6496, 0.4356], ["Hf", 0.2039, 0.5087, 0.5637], ["O", 0.9247, 0.246, 0.4364], ["O", 0.9678, 0.816, 0.5058], ["O", 0.0985, 0.8006, 0.6478], ["O", 0.1696, 0.7223, 0.8579], ["O", 0.8607, 0.3914, 0.366], ["O", 0.7844, 0.813, 0.7527], ["Hf", 0.7845, 0.3647, 0.6801], ["Hf", 0.9418, 0.9439, 0.8103], ["O", 0.7402, 0.1746, 0.8343], ["O", 0.4991, 0.3085, 0.4401], ["Tb", 0.0608, 0.0924, 0.4143], ["O", 0.2326, 0.691, 0.6049], ["O", 0.929, 0.8676, 0.3966], ["O", 0.4927, 0.0877, 0.4075], ["O", 0.0109, 0.8572, 0.8605], ["Hf", 0.4346, 0.7668, 0.6509], ["O", 0.3916, 0.3079, 0.655], ["Hf", 0.3506, 0.0941, 0.4577], ["O", 0.9172, 0.4016, 0.7473], ["O", 0.5287, 0.7185, 0.7172], ["O", 0.2413, 0.1912, 0.4853], ["Hf", 0.592, 0.7443, 0.8068], ["O", 0.2548, 0.914, 0.4981], ["O", 0.4441, 0.4124, 0.5362], ["O", 0.5487, 0.2522, 0.8289], ["O", 0.6656, 0.7269, 0.2628], ["O", 0.3875, 0.4655, 0.2798], ["O", 0.6898, 0.0817, 0.5383], ["Hf", 0.8487, 0.5722, 0.3267], ["Hf", 0.2419, 0.7366, 0.3034], ["O", 0.4169, 0.4573, 0.7687], ["Hf", 0.5657, 0.6221, 0.5587], ["O", 0.9991, 0.3958, 0.5322], ["O", 0.6812, 0.136, 0.3396], ["O", 0.0426, 0.7093, 0.7512], ["Tb", 0.8538, 0.6923, 0.6892], ["O", 0.9039, 0.7633, 0.2784], ["O", 0.2403, 0.4473, 0.4834], ["O", 0.3915, 0.561, 0.6251], ["Hf", 0.9726, 0.9521, 0.5639], ["O", 0.4072, 0.9065, 0.2849], ["Hf", 0.6499, 0.284, 0.3878], ["O", 0.9106, 0.5482, 0.6503], ["O", 0.1639, 0.0301, 0.5873], ["Hf", 0.8117, 0.8558, 0.3223], ["Hf", 0.4863, 0.4904, 0.6871], ["O", 0.5303, 0.9082, 0.8074], ["Hf", 0.3527, 0.3818, 0.4447], ["O", 0.2041, 0.0171, 0.3988], ["O", 0.6037, 0.8066, 0.5994], ["O", 0.4408, 0.9138, 0.5773], ["O", 0.3478, 0.0214, 0.6544], ["O", 0.6078, 0.1908, 0.7107], ["O", 0.6463, 0.5932, 0.6318], ["O", 0.1838, 0.5817, 0.7647], ["Hf", 0.2564, 0.4523, 0.8078], ["Hf", 0.8808, 0.2181, 0.348], ["O", 0.6931, 0.5605, 0.5147], ["O", 0.4965, 0.8489, 0.44], ["O", 0.6857, 0.7831, 0.498], ["O", 0.393, 0.6504, 0.835], ["O", 0.6254, 0.6073, 0.8424], ["O", 0.9077, 0.0573, 0.3395], ["O", 0.0224, 0.305, 0.2879], ["Hf", 0.9744, 0.4572, 0.4475], ["O", 0.921, 0.0873, 0.6098], ["O", 0.4061, 0.6738, 0.5241], ["O", 0.7113, 0.6635, 0.3689], ["O", 0.8602, 0.8384, 0.628], ["O", 0.6304, 0.8532, 0.346], ["Hf", 0.0141, 0.5587, 0.8206], ["Hf", 0.8895, 0.1901, 0.5368], ["O", 0.1609, 0.5593, 0.2558], ["Tb", 0.1045, 0.7978, 0.4252], ["Hf", 0.6428, 0.4528, 0.8168], ["O", 0.1101, 0.46, 0.6485], ["O", 0.4378, 0.165, 0.5469], ["O", 0.1178, 0.316, 0.7482], ["Hf", 0.5729, 0.8819, 0.5199], ["O", 0.7513, 0.8924, 0.8548], ["O", 0.855, 0.2615, 0.633], ["O", 0.6555, 0.4165, 0.3322], ["Hf", 0.2935, 0.2345, 0.5801], ["Hf", 0.5459, 0.0974, 0.7899], ["O", 0.065, 0.7112, 0.3289], ["O", 0.4555, 0.5704, 0.414], ["O", 0.0507, 0.4115, 0.8499], ["Hf", 0.1971, 0.9195, 0.7226], ["Hf", 0.6105, 0.3596, 0.5252], ["O", 0.8254, 0.5068, 0.8418], ["Hf", 0.5159, 0.9446, 0.3583], ["Hf", 0.2461, 0.8849, 0.5849], ["Hf", 0.5423, 0.1003, 0.6255], ["O", 0.2497, 0.3327, 0.8708], ["Hf", 0.1998, 0.4329, 0.3166], ["Hf", 0.3227, 0.7731, 0.8029], ["O", 0.8977, 0.6021, 0.4235], ["O", 0.9433, 0.0609, 0.4991], ["O", 0.5766, 0.9668, 0.6722], ["Hf", 0.5346, 0.6414, 0.3251], ["Hf", 0.939, 0.2395, 0.8027], ["O", 0.8897, 0.4997, 0.2537], ["O", 0.3391, 0.9726, 0.7877], ["O", 0.1591, 0.2994, 0.5922], ["O", 0.3035, 0.7904, 0.7089], ["H", 0.0003, 0.799, 0.2824], ["H", 0.4058, 0.406, 0.256], ["H", 0.0636, 0.519, 0.2473], ["H", 0.824, 0.4156, 0.2357], ["H", 0.7441, 0.9598, 0.878], ["H", 0.7423, 0.2382, 0.8637], ["H", 0.0752, 0.8259, 0.8663], ["H", 0.1676, 0.2482, 0.879]]}, "definitions": "The barrier for holes is the channel's valence edge less the insulator's, and that for electrons is the insulator's conduction edge less the channel's. By our own rule, the glass's valence edge passes over one filled level for every 20 anions, which in oxides usually puts it 0.2 to 0.7 eV under the highest, and with nitrogen can put it further. Its conduction edge passes over up to as many empty levels that are spread over fewer than ten atoms.", "run_times": ["r²SCAN and HSE06 on the channel in our DFT code, 2 runs (3 to 12 atoms): 24 to 45 s each on 16 vCPUs (AMD EPYC, Intel Xeon).", "melt, quench and vibrations of the glass with PET-MAD, 6 runs (106 atoms): 984 to 2,112 s each on 4 vCPUs (AMD EPYC, Intel Xeon).", "r²SCAN relaxation of the glass in our DFT code, 6 runs (106 atoms): 110 to 734 s each on 16 vCPUs (AMD EPYC).", "levels of the glass in our DFT code, once with HSE06 and twice with dielectric-dependent PBE0, 6 runs (106 atoms): 487 to 1,004 s each on 16 vCPUs (AMD EPYC, Intel Xeon).", "melt and quench of the film with PET-MAD, 16 runs (130 atoms): 1,144 to 5,688 s each on 4 vCPUs (AMD EPYC, Intel Xeon).", "relaxation of the sheet on the film with PET-MAD and D3, 16 runs (166 atoms): 250 to 602 s each on 4 vCPUs (AMD EPYC, Intel Xeon).", "r²SCAN+rVV10 relaxation of the stack in our DFT code, 16 runs (166 atoms): 117 to 175 s each on 16 vCPUs (AMD EPYC, Intel Xeon)."]}